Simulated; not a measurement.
{"formula": "Ca2GaGe3", "space_group": "Cm", "property": "optical response and colour of a metal", "method": {"name": "r²SCAN", "program": "dft", "known_error": "In our tests on 21 metals, its reflectance near 633 nm missed the measured one by 4 percentage points in the median, but by 19 to 28 in copper, TiN and AuAl₂, and in an earlier test by 38 in VN."}, "notes": ["The spectrum is that of independent particles, without local fields or spin–orbit coupling. The free electrons' damping isn't calculated, but taken as 0.1 eV. The transitions between bands are smeared by 0.1 eV, and their lifetimes, which would smooth peaks and dips, are left out.", "A reflectance is a flat surface's at normal incidence, and the colour is that of its mirror reflection in daylight. They and ε are means over polarisations. The film is free-standing and has that mean ε, and the sunlight is AM1.5G. The sphere is far smaller than the wavelength, and a value for a range is a mean over photon energy. The dip is the lowest clear local minimum from 390 to 750 nm, and its place is only rough.", "The lowest plasmon is taken as the first energy at which ε₁ rises through zero with an ε₂ under 2, or under 5 if that zero is sharp. The strongest peak of energy loss can lie far higher. Over 8 eV ε₁ often grazes zero, so the plasmon can be many eV wide, and another zero could have counted. Its energy hasn't been tested against measurement."], "structure": {"cell": {"a": 11.164, "b": 4.13, "c": 7.103, "beta": 127.23}, "sites": [["Ca", "2a", 0, 0, 0], ["Ca", "2a", 0.1254, 0, 0.6327], ["Ga", "2a", 0.4024, 0, 0.2285], ["Ge", "2a", 0.3963, 0, 0.6028], ["Ge", "2a", 0.7149, 0, 0.4019], ["Ge", "2a", 0.7343, 0, 0.0374]], "relaxed_in": "r²SCAN", "starting_structure": "a calculated one from the Alexandria database"}, "values": {"unscreened_plasma_energy_of_free_electrons_eV": 3.98, "least_unscreened_plasma_energy_over_polarisations_eV": 3.63, "polarisation_of_plasmon_and_onset": "in the direction in which the crystal conducts best", "lowest_plasmon_eV": 14.28, "interband_onset_eV": null, "reflectance_percent": {"450 nm": 55, "550 nm": 52, "633 nm": 54, "650 nm": 55}, "permittivity_at_633_nm": {"ε1": 0.18, "ε2": 22}, "dip_in_reflectance": {"wavelength_nm": 500, "reflectance_percent": 52}, "interband_ε2": {"0.5 eV": 52, "0.75 eV": 36, "1 eV": 25, "1.25 eV": 23, "1.5 eV": 26, "2 eV": 22, "3 eV": 18, "5 eV": 6.1}, "colour_CIELAB": {"L*": 78, "a*": 2, "b*": -2, "C*": 2}, "sunlight_absorbed_by_an_opaque_piece_percent": 43, "daylight_through_a_10_nm_film_percent": 21, "width_of_hyperbolic_range_eV": 0.0, "absorption_of_a_small_sphere_in_water_um2_per_um3": {"400 to 700 nm": 12, "700 to 1350 nm": 5.4}, "mean_interband_ε2_from_800_to_2500_nm": 30}, "ground_state": {"method": "r²SCAN", "program": "dft", "energy_above_hull_meV_per_atom": 140, "magnetic_order": "none"}, "notes_on_the_results": {"notes": ["The free electrons' plasma energy is 3.98 eV (4.4 at 19° from c, 3.9 along b and 3.6 at 56° from a). The plasmon is given for light polarised in the direction in which the crystal conducts best. That polarisation's ε₁ first rises through zero at 1.43 eV, but with an ε₂ of 24 that is too damped to count as a plasmon. The lowest zero that is sharp, or has little loss, is the plasmon at 14.28 eV.", "Up to 8 eV, the mean ε₂ of the transitions between bands has a local peak of 55 at 0.4 eV. For light polarised in the direction in which the crystal conducts best, the ε₂ of the transitions between bands is already over 1 at 0.3 eV, the lowest energy that is looked at, so no onset is given. A clear window, in which it stays under 1 just above the plasmon, is looked for only where the plasmon lies under 5 eV.", "At 633 nm, by axis, ε is −5.9 + 31i at 23° from a, 0.61 + 19i at 14° from c and 5.8 + 17i along b. Depending on the polarisation, the reflectance runs from 46 to 64%, a contrast of 18 points.", "The absorption of a small sphere of it in water has no strong, clear peak between 0.5 and 5 eV, but rises to 81 μm² per μm³ by 5 eV. The sphere's plasmon needs ε₁ near −3.5 and a small ε₂.", "From 1.59 eV to 3.23 eV, ε₁ is negative for one polarisation and positive for another, and that is the widest of several such stretches. But to count as hyperbolic it has to be larger in size than ε₂ in both, and no such range is 0.05 eV wide. Within that stretch it comes nearest at 2.77 eV, where ε is −10 + 21i nearly perpendicular to the bc plane and 8.9 + 19i along b."]}, "run_times": {"this_property": ["r²SCAN single point with independent-particle optics (6 atoms, 450 k-points, 86 bands, k·p interpolation between the k-points): 1.9 min on 4 vCPUs (AMD EPYC)."]}}